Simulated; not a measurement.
{"formula": "Cs2KIrCl6", "space_group": "Fm-3m", "property": "relaxed structure and formation energy", "method": {"name": "r²SCAN+rVV10", "program": "dft"}, "notes": ["A learned potential took the relaxation's first steps, and DFT finished it. No distortion of lower symmetry was looked for, except any that an order of spins or orbitals brings, so the crystal may be unstable against one.", "The values with spin–orbit coupling rest on a further run, with no atom moved. All the others leave it out.", "The hull is built from a list of measured and predicted phases of these elements, in the same method. Most of those were relaxed by a learned potential and then loosely by DFT, which in a few left the potential's cell as it was.", "In our tests the cohesive energies of 22 transition metals missed by 0.4 eV per atom on average, and a compound carries its elements' errors in proportion.", "The formation energy is relative to bcc Cs, bcc K, fcc Ir and Cl₂ molecules.", "Our list of phases has no other structure of this formula, so none was compared.", "In our tests on compounds of Rh, Ir, Pd, Pt or Au with oxygen or a halogen, the gap in r²SCAN+rVV10 was typically 30 to 50% narrower than HSE06's, which may itself be too wide.", "With spin–orbit coupling a gap in r²SCAN+rVV10 is usually too narrow, so it needn't be nearer the real one than the gap without."], "structure": {"cell": {"a": 10.533}, "sites": [["Cs", "8c", 0.25, 0.25, 0.25], ["K", "4a", 0, 0, 0], ["Ir", "4b", 0.5, 0.5, 0.5], ["Cl", "24e", 0.2768, 0, 0]], "relaxed_in": "r²SCAN+rVV10", "before_relaxation": {"source": "a calculated one from the Open Quantum Materials Database", "space_group": "Fm-3m", "cell": {"a": 10.686}, "sites": [["Cs", "8c", 0.25, 0.25, 0.25], ["K", "4a", 0, 0, 0], ["Ir", "4b", 0.5, 0.5, 0.5], ["Cl", "24e", 0.2782, 0, 0]]}}, "values": {"formation_energy_eV_per_atom": -1.759, "energy_above_hull_meV_per_atom": 0, "cohesive_energy_eV_per_atom": 3.55, "band_gap_eV": 2.35, "gap_is_direct": true, "least_direct_gap_eV": 2.35, "density_g_per_cm3": 4.03, "volume_Å3_per_atom": 29.21, "magnetic_order": "none", "formation_energy_with_spin_orbit_eV_per_atom": -1.765, "band_gap_with_spin_orbit_eV": 2.14, "least_direct_gap_with_spin_orbit_eV": 2.14, "dimensions_of_bonding": 3, "is_polar": false, "nearest_neighbours_Å": {"Ir–Cl": 2.35, "K–Cl": 2.92, "Cs–Cl": 3.73}, "neighbours": {"Cs": "12 Cl at 3.73 Å [CsCl₁₂ cuboctahedron]", "K": "6 Cl at 2.92 Å [KCl₆ octahedron]", "Ir": "6 Cl at 2.35 Å [IrCl₆ octahedron]", "Cl": "1 Ir at 2.35 Å, 1 K at 2.92 Å and 4 Cs at 3.73 Å"}, "lowest_mixture_of_other_formulas": [{"formula": "Cs3IrCl6", "space_group": "C2/c", "share_of_atoms": 0.667, "formation_energy_eV_per_atom": -1.762, "structure_is_by_analogy": true}, {"formula": "K3IrCl6", "space_group": "P2_1/c", "share_of_atoms": 0.333, "formation_energy_eV_per_atom": -1.717, "structure_is_from": "the Materials Project"}], "energy_above_that_mixture_meV_per_atom": -12}, "notes_on_the_results": {"notes": ["The relaxed crystal is itself among the listed phases, one from Alexandria.", "No moments survive from a start with parallel spins.", "The band gap is direct, at X."], "on_the_method": {"known_error": "On compounds with a large volume per atom in our tests, it missed measured formation enthalpies by 0.06 eV per atom and volumes by 1.7% on average. Its competing phases and elements may have used any of our builds. Put on one zero, their energies agreed within 0.13 meV per atom in nine of ten, but about one magnetic run in fifty ended in another state."}}, "run_times": {"relaxation_and_ground_state": ["The learned potential PET-MAD, first guess at the structure, which DFT may not use (10 atoms): 12 s on 4 vCPUs (Intel Xeon).", "r²SCAN+rVV10 single point, 3 runs (10 atoms): from 6 s (3×3×3 k-mesh) to 11 s (5×5×5 k-mesh) on 4 vCPUs, summing to 26 s.", "r²SCAN+rVV10 relaxation (10 atoms, 3×3×3 k-mesh, 4 steps): 9 s on 4 vCPUs (AMD EPYC).", "r²SCAN+rVV10 single point with band energies, 2 runs (10 atoms, 3×3×3 k-mesh): 5 s (bands at 3 k-points) and 14 s (bands at 21 k-points) on 4 vCPUs.", "r²SCAN+rVV10+SOC single point with band energies, 2 runs (10 atoms, 3×3×3 k-mesh): 5 s (bands at 6 k-points) and 8 s (with a search for the band edges over many further k-points) on 16 vCPUs (AMD EPYC).", "Together these used 7.9 vCPU-minutes."]}}